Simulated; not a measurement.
{"formula": "YZrAs", "space_group": "I4/mmm", "property": "magnetic ground state among collinear orders", "method": {"name": "r²SCAN", "program": "dft", "known_error": "On metals with no moment on V to Ni or in an f shell in our tests, it told rightly whether a magnet has a net moment or is an antiferromagnet in 4 of 7, gave moments to 7 of 18 that have no magnetic order, and made weak magnets' moments several times too large. Its competing phases and elements may have used any of our builds. Put on one zero, their energies agreed within 0.13 meV per atom in nine of ten, but about one magnetic run in fifty ended in another state."}, "notes": ["The moments are spins alone, and a site's is that within a sphere whose radius is about 0.4 of its atom's shortest bond."], "caution": "Some of these results are doubtful; see the notes after them.", "structure": {"cell": {"a": 4.081, "c": 15.982}, "sites": [["Y", "4e", 0, 0, 0.1782], ["Zr", "4c", 0, 0.5, 0], ["As", "4e", 0, 0, 0.3689]], "relaxed_in": "r²SCAN", "starting_structure": "a calculated one, made by putting other elements into a structure from the Materials Project or the Crystallography Open Database and relaxing it with the learned potential PET-OMat"}, "values": {"magnetic_order": "ferromagnetic", "kind_of_order_is_decided_in_this_method": false, "net_moment_μB_per_formula_unit": 0.38, "magnetisation_T": 0.067, "site_moments_μB": {"Y": 0.12, "Zr": 0.03}, "spin_polarisation_at_fermi_level_percent": -26, "list_of_orders": [{"order": "parallel spins", "energy_meV_per_magnetic_atom": 0}, {"order": "no moments", "energy_meV_per_magnetic_atom": 11.9}]}, "ground_state": {"method": "r²SCAN", "program": "dft", "energy_above_hull_meV_per_atom": 76}, "notes_on_the_results": {"notes": ["By their coarse meshes of k-points, the list's energies can be several meV off.", "The polarisation is averaged over about 0.1 eV, and is negative since it favours the minority spin.", "The magnetic order is undecided, since the lowest states are too close to rank with confidence. One of them has no moments, and the values are for another. DFT often gives a metal weak moments that the real one lacks, so this one's may not be real.", "No state is clearly lower than this one, of those found from seven collinear starts. The list's distances and energies, per Y, are from rougher runs with fewer k-points, on the structure relaxed from parallel spins. With the two compared states relaxed and with the full k-points, the best other state lies 3.3 meV per Y higher. One rougher run, whose opposed spins are slight within the atomic spheres, ended 0.5 meV per Y above parallel spins, and isn't counted among the other states."]}}